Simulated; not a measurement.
{"formula": "Tl3CrSb2Te6", "space_group": "C2/m", "property": "Mössbauer parameters", "of": {"nucleus": "121Sb"}, "method": {"name": "r²SCAN+rVV10", "program": "dft", "known_error": "In our tests its isomer shifts missed 16 measured ones by 0.5 mm/s on average, and its quadrupole couplings missed 83 measured ones of various elements, three of them Sb's, by 10% in the median."}, "notes": ["The parameters are for atoms at rest. Velocities are for the γ ray of 37.13 keV. The coupling is eQVzz, for the ground level's tabulated quadrupole moment Q of −543 mb (Stone, IAEA, INDC(NDS)-0833, 2021).", "The hyperfine field rests on the calculated magnetic order, leaves out its orbital and dipolar parts, and isn't given as a value. At Sb in Pd₂MnSb it was 15% too large (Phys. Rev. C 13, OSTI 7362589).", "The isomer shift is against InSb, from the density at the nucleus by a straight line that is fitted to the measured shifts of 16 sites. In our tests that line put InSb itself at +0.47 mm/s, and not at zero. How well it ranks similar crystals hasn't been tested.", "Spin–orbit coupling is left out, which can move the gradients at and beside Tl, Sb and Te. In our tests it moved some heavy elements' by next to nothing, and Bi's in Bi₂Se₃ by over half.", "The gradients are those of the magnetic state, whose order, uneven filling of the orbitals or slight distortion can give a site a gradient or an asymmetry that the structure's symmetry forbids.", "The remaining notes are on the crystal's structure and ground state.", "r²SCAN+rVV10 can give a metal moments that are too large, or that the real one lacks, and can choose the wrong order."], "caution": "The crystal's structure or ground state is in some doubt; see the notes after the results.", "values": {"sites": {"Sb": {"isomer_shift_mm_per_s": -6.51, "quadrupole_coupling_mm_per_s": -0.3, "Vzz_1e21_V_per_m2": 0.69, "asymmetry": 0.42, "Vzz_axis": "at 52° to its shortest bond (to Te)", "contact_hyperfine_field_T": null}}}, "structure": {"cell": {"a": 7.451, "b": 12.903, "c": 8.266, "beta": 107.43}, "sites": [["Tl", "2a", 0, 0, 0], ["Tl", "4g", 0, 0.3234, 0], ["Cr", "2d", 0, 0.5, 0.5], ["Sb", "4h", 0, 0.1657, 0.5], ["Te", "4i", 0.2641, 0, 0.7113], ["Te", "8j", 0.2208, 0.3467, 0.7052]], "relaxed_in": "r²SCAN+rVV10", "starting_structure": "a calculated one from the Alexandria database"}, "ground_state": {"method": "r²SCAN+rVV10", "program": "dft", "energy_above_hull_meV_per_atom": 14, "magnetic_order": "ferromagnetic", "kind_of_order_is_decided_in_this_method": false}, "notes_on_the_results": {"notes": ["At Sb the calculation gives a contact hyperfine field of −3.8 T, counted as positive along the crystal's net spin moment.", "By Löwdin's projections, Sb's valence shell holds 1.94 s and 2.70 p electrons, of which the p orbital along the axis of Vzz holds 0.90 electrons, and the two across it 0.90 each on average. These counts move charge from anions to cations, so they compare only between sites with like neighbours, and to about 0.03 electron. In our tests an imbalance of under 0.2 electron followed the gradient poorly. In a few test crystals an s electron was worth about −19 mm/s of shift, and a p electron +1.", "The remaining notes are on the crystal's structure and ground state.", "The magnetic order is undecided, since the lowest states are too close to rank with confidence.", "The gap depends on the order: in r²SCAN+rVV10 and on the same k-points, another state, with opposed spins and no net moment, has a gap of 0.21 eV.", "The ground state's bands, in r²SCAN+rVV10, touch or overlap only slightly, and that functional can close a real gap.", "Spin–orbit coupling takes the ground state's density of states at the Fermi level from 0.03 to 0.05 per eV per atom."]}, "run_times": {"this_property": ["r²SCAN+rVV10 single point with electric field gradients, 2 runs (12 atoms, spin-polarised): 55 s (567 k-points) and 2.0 min (240 k-points) on 16 vCPUs.", "r²SCAN+rVV10 single point (12 atoms, 294 k-points, spin-polarised): 1.9 min on 16 vCPUs (Intel Xeon).", "Together these used 78 vCPU-minutes."]}}